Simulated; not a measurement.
{"title": "The residual resistivity of W2N (fcc metal with ordered N in half of its octahedral holes) with vacancies on sites of W, 6.2 for each 100 of all its sites, which is 9% of its W sites", "composition, at.%": {"W": 64.4, "N": 35.6}, "the perfect crystal": "W2N (fcc metal with ordered N in half of its octahedral holes), I4_1/amd (141)", "series": ["The residual resistivity of W2N (fcc metal with ordered N in half of its octahedral holes) with vacancies on sites of W", "The residual resistivity of W2N (fcc metal with ordered N in half of its octahedral holes) with defects, about 6 for each 100 of all the crystal's sites", "The residual resistivity of nitrides with vacancies on sites of the other element, about 6 for each 100 of all the crystal's sites"], "method": "The Kubo–Greenwood formula, summed by our own script on the levels and velocities of plane-wave PAW DFT in VASP 6.6.1, in r²SCAN, PBEsol and LDA, all on structures that PBEsol relaxed at 520 eV on 2×2×2 k-points. Each method has one self-consistent run on each cell, on 8 other inequivalent k-points, at 400 eV, with a Gaussian smearing of 0.1 eV and the PBE PAW datasets N and W. The runs have no spin, and no moments were tried. A periodic cell conducts perfectly by itself, so each one's conductivity, as a mean over directions, was summed with an added scattering rate η of 0.1 to 0.5 eV (a Lorentzian's half width), and fitted to 1/(ρ + aη) + cη. The result is the cells' mean ρ, and the extrapolation is our own. The atoms are at rest, so it leaves out phonons, as well as grain boundaries, surfaces, spin–orbit coupling and localisation beyond the cell.", "structures found by": "Three supercells of different shapes each had 128 W and 64 N sites. In each, 12 random W atoms were taken out. Each cell was shaken and relaxed on the learned potential PET-MAD, and PBEsol then relaxed its atoms and its cell. The disorder is frozen in, and wasn't annealed. We didn't calculate whether the crystal would hold so much, or would hold it in this form, so a real film may instead have other defects, clusters or a second phase.", "our tests": "We compared about 680 of our results with about 3 defects for each 100 sites, in PBEsol, with the dilute limit by another method and program, which they needn't match exactly. In hosts with ample carriers, about 530 defects with no spin gave a median of 0.99 times that limit, with four fifths between 0.78 and 1.22 times, and all between 0.3 and 2.5. Another 70 weak scatterers, whose limit is under 5 µΩ·cm, gave 0.8 to 2.3 times, and 34 that were run with spin 0.2 to 1.9. In semimetals and other hosts with few carriers, 46 gave 0.1 to 3.3 times. That leaves out the cases that we call unresolved and ten whose guests lay in another place, and no larger amount was compared. The functionals share these errors, so their spread is no bound on them.", "lab check": "This method narrowly passed its lab check on crystals. r²SCAN (or PBEsol, for three with moments) was off by a factor of 1.32 on average, where our limit for passing is 1.35, against the measured residual resistivities of 21 crystals with 2 to 26% of vacancies or solutes. It gave 0.6 to 1.3 times the measured value, but 3.5 times for one nitride whose perfect crystal is unstable. It put in the right order all ten pairs that differ only in amount, and whose measured values differ by over 20%. None had interstitials or exchanged atoms, and none was of NiAl, TiN, Ru, Mo, Rh or Ir.", "doubts": ["Some of these results are doubtful; see the notes after them."], "results": {"r²SCAN": {"the residual resistivity, in µΩ·cm": 137, "the same from each cell alone, µΩ·cm": [134, 143, 133], "the same from η of 0.2 to 0.6 eV, µΩ·cm": 138, "the same for the perfect crystal, which should give zero, µΩ·cm": 2.6, "states at the Fermi level, per eV and atom": 0.39, "the perfect crystal's states there": 0.56}, "PBEsol": {"the residual resistivity, in µΩ·cm": 130, "the same from each cell alone, µΩ·cm": [130, 134, 127], "the same from η of 0.2 to 0.6 eV, µΩ·cm": 132, "the same for the perfect crystal, which should give zero, µΩ·cm": 2.8, "states at the Fermi level, per eV and atom": 0.41, "the perfect crystal's states there": 0.6}, "LDA": {"the residual resistivity, in µΩ·cm": 130, "the same from each cell alone, µΩ·cm": [129, 133, 127], "the same from η of 0.2 to 0.6 eV, µΩ·cm": 131, "the same for the perfect crystal, which should give zero, µΩ·cm": 2.8, "states at the Fermi level, per eV and atom": 0.41, "the perfect crystal's states there": 0.6}}, "the methods' range, as % of their mean": 5, "the resistivity over the number of defects for each 100 of all the sites, µΩ·cm": {"r²SCAN": 22, "PBEsol": 21, "LDA": 21}, "each element's rough share of the states at the Fermi level within the atoms' spheres, in r²SCAN, %": {"W": 93, "N": 7}, "the relaxed cells, in PBEsol": {"density, g/cm³": 16.6, "the perfect crystal's density, g/cm³": 17.8, "swelling over the perfect crystal with as many sites, % by volume (unsure by 0.5 points or more)": -2.3, "the largest principal strain of any cell against the perfect crystal, at equal volumes, % (unsure by up to 2 points)": 0.9, "rms move of the atoms from their sites, Å": 0.09, "shortest and typical distance from an atom of the first element to the nearest of the second, Å": {"N–N": [2.59, 2.81], "N–W": [1.92, 2.07], "W–W": [2.59, 2.7]}}, "the first cell": {"vectors, Å": [[-6.308, -10.521, -3.95], [10.497, -6.312, -3.927], [2.113, -6.299, 11.795]], "atoms, Å": [["N", 2.06, -14.74, -3.95], ["N", 2.08, -12.62, -1.98], ["N", 2.11, -18.92, 3.77], ["N", 2.13, -16.79, 5.91], ["N", 4.21, -16.84, -0.01], ["N", 4.15, -14.74, 2.02], ["N", 6.29, -14.76, -3.84], ["N", 6.29, -12.63, -1.77], ["N", 6.33, -18.91, 3.96], ["N", 6.34, -16.81, 5.89], ["N", -4.18, -12.64, 0.0], ["N", 6.32, -16.81, -1.99], ["N", -2.08, -10.52, -4.01], ["N", -2.11, -8.39, -2.15], ["N", -2.08, -14.73, 3.98], ["N", -2.09, -12.65, 5.88], ["N", -0.05, -12.56, 0.0], ["N", -0.01, -10.5, 1.84], ["N", 2.09, -10.51, -3.96], ["N", 2.08, -8.41, -2.03], ["N", 2.13, -14.73, 3.92], ["N", 2.06, -12.56, 5.86], ["N", 4.15, -12.62, 0.01], ["N", 4.21, -10.52, 1.94], ["N", 6.31, -10.51, -3.97], ["N", 6.29, -8.43, -2.15], ["N", 6.31, -14.71, 3.94], ["N", 6.31, -12.59, 5.9], ["N", 8.42, -12.61, 0.05], ["N", 8.43, -10.48, 2.11], ["N", -2.08, -10.51, 4.14], ["N", 8.34, -14.62, 2.02], ["N", -0.02, -8.41, 0.01], ["N", 0.04, -6.31, 1.95], ["N", 0.01, -12.55, 7.84], ["N", 0.0, -10.46, 9.97], ["N", 2.02, -10.52, 4.0], ["N", 2.08, -8.38, 5.87], ["N", 4.19, -8.44, 0.02], ["N", 4.15, -6.32, 1.91], ["N", 4.22, -12.62, 7.89], ["N", 2.09, -4.22, -1.98], ["N", 6.29, -10.53, 3.96], ["N", 6.39, -8.42, 5.84], ["N", 8.44, -8.41, 0.01], ["N", 2.1, -16.84, -2.04], ["N", 8.41, -12.61, 7.78], ["N", 6.3, -4.2, -1.82], ["N", 10.5, -10.51, 3.96], ["N", 4.17, -18.93, 1.91], ["N", 0.0, -4.17, 0.01], ["N", -0.01, -2.13, 2.01], ["N", -0.03, -8.39, 7.66], ["N", 10.49, -12.59, 5.89], ["N", 2.12, -6.31, 3.92], ["N", 2.13, -4.2, 5.82], ["N", 4.19, -4.25, -0.01], ["N", -2.12, -12.64, -1.94], ["N", 4.17, -8.4, 7.9], ["N", -2.07, -16.84, 5.86], ["N", 6.31, -6.35, 3.91], ["N", -0.05, -14.73, 1.79], ["N", 2.12, -6.3, 11.65], ["N", 4.21, -14.71, -5.87], ["W", 2.12, -14.75, -1.82], ["W", 4.19, -14.72, -3.76], ["W", 4.12, -14.7, -0.07], ["W", 1.99, -14.76, 1.83], ["W", 2.11, -18.93, 5.91], ["W", 4.2, -18.91, 3.96], ["W", 2.1, -12.62, -4.07], ["W", -0.02, -12.64, -2.03], ["W", 4.26, -16.84, 2.07], ["W", 6.39, -16.85, 0.12], ["W", 6.29, -16.8, 3.76], ["W", 4.24, -16.82, 5.72], ["W", 6.35, -14.67, -1.69], ["W", -2.1, -8.35, 0.0], ["W", -2.03, -8.4, 3.97], ["W", 6.3, -14.75, 1.81], ["W", 4.2, -12.64, -5.75], ["W", -2.06, -12.52, 7.93], ["W", 6.3, -12.62, -3.92], ["W", 4.21, -12.63, -2.03], ["W", -4.21, -12.67, 2.06], ["W", -2.06, -12.55, 0.14], ["W", -2.1, -12.61, 3.84], ["W", 6.33, -18.99, 1.87], ["W", -2.17, -10.49, -1.97], ["W", -0.03, -10.61, -3.75], ["W", -2.06, -10.48, 1.98], ["W", -2.08, -14.76, 6.07], ["W", 0.0, -14.75, 3.96], ["W", -4.13, -8.39, -2.07], ["W", -0.02, -12.61, 2.0], ["W", 2.01, -12.63, 0.12], ["W", 2.11, -12.63, 3.76], ["W", -0.03, -12.73, 5.78], ["W", 2.15, -10.49, -1.85], ["W", 4.22, -10.58, -3.78], ["W", 4.11, -10.56, -0.13], ["W", 2.02, -10.5, 1.9], ["W", 2.15, -14.7, 6.03], ["W", 4.21, -14.69, 4.12], ["W", 4.2, -14.71, 7.68], ["W", -0.09, -8.41, -2.07], ["W", 4.23, -12.64, 2.07], ["W", 6.26, -12.59, 3.78], ["W", 4.19, -12.58, 5.78], ["W", 6.28, -10.59, -1.91], ["W", 8.39, -10.6, -3.69], ["W", 8.46, -10.54, -0.03], ["W", 6.34, -10.48, 1.9], ["W", 6.28, -14.7, 6.06], ["W", 8.43, -14.67, 4.03], ["W", 4.3, -8.45, -2.07], ["W", 8.4, -12.53, 2.09], ["W", 0.12, -6.31, 3.99], ["W", 10.53, -12.63, 3.83], ["W", 8.41, -12.65, 5.68], ["W", -0.06, -10.63, 3.95], ["W", 0.09, -10.44, 7.88], ["W", 8.42, -16.81, 5.73], ["W", -0.01, -8.4, 2.07], ["W", 2.06, -8.45, 0.08], ["W", 2.1, -8.39, 3.77], ["W", -2.09, -6.3, -1.91], ["W", 2.07, -12.57, 7.97], ["W", -0.04, -6.31, -0.12], ["W", 8.39, -12.63, -1.97], ["W", 2.15, -10.43, 6.06], ["W", 4.18, -10.51, 4.02], ["W", 4.22, -10.51, 7.72], ["W", 2.1, -10.49, 9.7], ["W", 4.22, -8.4, 2.1], ["W", 6.31, -8.4, 0.01], ["W", 6.22, -8.44, 3.78], ["W", 4.2, -8.41, 5.81], ["W", 2.06, -6.32, -1.78], ["W", 6.34, -12.56, 8.0], ["W", 4.18, -6.33, -0.16], ["W", 6.27, -10.48, 6.03], ["W", 8.42, -10.47, 7.84], ["W", 4.19, -4.17, -2.11], ["W", 8.38, -8.45, 2.12], ["W", 10.54, -8.39, 0.18], ["W", 4.23, -18.95, -0.16], ["W", 6.29, -6.29, -1.96], ["W", 10.5, -12.59, 7.93], ["W", 8.43, -6.32, -0.18], ["W", 6.3, -6.35, 1.85], ["W", 10.56, -10.5, 6.01], ["W", -4.18, -14.68, 4.0], ["W", 6.29, -21.11, 3.79], ["W", 2.09, -14.73, -6.07], ["W", -0.05, -4.24, 2.12], ["W", 2.11, -4.11, 0.18], ["W", 10.55, -10.54, 1.92], ["W", 10.51, -14.68, 5.89], ["W", 2.04, -8.39, 7.94], ["W", 0.04, -2.03, -0.1], ["W", 8.3, -8.45, -2.06], ["W", 2.16, -6.29, 6.0], ["W", 4.14, -6.38, 3.96], ["W", 4.24, -6.31, 7.73], ["W", 4.21, -4.24, 2.13], ["W", -0.05, -14.71, -3.66], ["W", -2.09, -14.74, 1.84], ["W", 4.27, -8.41, 10.0], ["W", 6.33, -8.37, 7.89], ["W", -2.1, -12.62, -4.02], ["W", -4.21, -12.62, -2.08], ["W", -0.06, -16.83, 1.99], ["W", 2.07, -16.81, 0.06], ["W", 2.09, -16.88, 3.8], ["W", 0.02, -16.88, 5.72], ["W", 4.22, -16.83, -5.88], ["W", -4.2, -10.56, -3.87], ["W", -4.16, -10.53, -0.17], ["W", 4.23, -16.82, -2.08]]}, "notes_on_the_results": {"doubts": ["In our other runs this crystal has imaginary harmonic phonons in PBEsol, though those hadn't converged with their meshes, and the perfect supercell's atoms moved little here. "]}, "run_times": ["relaxations with the learned potential PET-MAD, and not DFT, 4 runs (180 to 192 atoms): 22 to 37 s each on 4 vCPUs (Intel Xeon).", "PBEsol relaxation, in VASP, 5 runs (180 to 192 atoms): 985 to 3,372 s each on 32 vCPUs (AMD EPYC, Intel Xeon).", "r²SCAN single point with optical matrix elements, in VASP, 6 runs (180 to 192 atoms): 1,185 to 2,046 s each on 32 vCPUs (AMD EPYC).", "PBEsol single point with optical matrix elements, in VASP, 6 runs (180 to 192 atoms): 1,005 to 2,305 s each on 32 vCPUs (AMD EPYC, Intel Xeon).", "LDA single point with optical matrix elements, in VASP, 6 runs (180 to 192 atoms): 734 to 1,722 s each on 32 vCPUs (AMD EPYC, Intel Xeon)."]}